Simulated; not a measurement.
{"formula": "Ag2InAlO4", "space_group": "P-3m1", "property": "large polarons", "method": {"name": "r²SCAN, by Fröhlich's model and Feynman's solution of it, from the band masses, the Born charges and the vibrations at Γ", "program": "dft", "known_error": "In our tests on six simple semiconductors and halides, the electrons' coupling lay within 20% of the value that follows from measurements in five (listed by Devreese, arXiv:cond-mat/0004497) and was half of it in CuCl (whose measured phonon we took from memory), and holes, edges of d or f bands and compounds of Pb, Bi or Po weren't tested."}, "notes": ["Spin–orbit coupling is left out. Where an edge is made of the levels of In, other than s levels, it can change that carrier's mass severalfold, and the other values change with the mass.", "Masses are in electron masses, at the polar phonons' energy from each band edge, and α is the Fröhlich coupling. The model leaves out short-range forces, which can trap a carrier whatever its α.", "The remaining notes are on the crystal's structure and ground state.", "r²SCAN puts Cu's and Ag's filled d levels too high, so such a compound's gap is typically 0.8 to 1.5 eV too narrow, and can close."], "caution": "Some of these results are doubtful; see the notes after them.", "values": {"electron_frohlich_coupling": 0.844, "electron_polaron_binding_meV": 54, "electron_polaron_mass_m_e": 0.45, "hole_frohlich_coupling": null, "hole_polaron_binding_meV": null, "hole_polaron_mass_m_e": null, "mean_longitudinal_polar_phonon_meV": 64}, "structure": {"cell": {"a": 3.071, "c": 12.557}, "sites": [["Ag", "2d", "1/3", "2/3", 0.2604], ["In", "1a", 0, 0, 0], ["Al", "1b", 0, 0, 0.5], ["O", "2d", "1/3", "2/3", 0.094], ["O", "2d", "1/3", "2/3", 0.4279]], "relaxed_in": "r²SCAN", "starting_structure": "a calculated one from the Open Quantum Materials Database"}, "ground_state": {"method": "r²SCAN", "program": "dft", "energy_above_hull_meV_per_atom": 96, "magnetic_order": "none"}, "notes_on_the_results": {"notes": ["ε∞ is 5.22 and ε₀ is 9.82, and 1/ε∞ − 1/ε₀, as a mean over directions, is 0.0888. The longitudinal polar modes that screen most lie between 54 and 89 meV.", "Electrons, at Γ: the conductivity mass is 0.39, and α uses ⟨√m⟩² = 0.39. Summed over the polar modes, α is 0.84, and with a mean phonon of 64 meV the length √(ħ/2mω) is 12.3 Å. The polaron is bound by 54.2 meV, and its mass is 0.45.", "Holes, at M: their bands are flat in some direction, so they have no mass, and the model doesn't apply.", "With so narrow a calculated gap, ε∞ and a light band's mass can be far off, and the polarons' values with them."]}, "run_times": {"this_property": ["r²SCAN DFPT Γ-point phonons, permittivity and Born charges with their ground state (8 atoms, 225 k-points, further k-points of its own for the field's response): 31 s on 16 vCPUs (AMD EPYC).", "r²SCAN single point with band energies, 4 runs (8 atoms, 144 k-points): from 6 s (bands at 21 k-points) to 12 s (bands at 98 k-points) on 4 vCPUs (AMD EPYC), summing to 33 s.", "Together these used 10 vCPU-minutes."]}}